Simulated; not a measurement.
{"formula": "K2AuAsI6", "space_group": "R3", "property": "relaxed structure and formation energy", "method": {"name": "r²SCAN+rVV10", "program": "our DFT code"}, "notes": ["A learned potential took the relaxation's first steps, and DFT finished it. No distortion of lower symmetry was looked for, except any that an order of spins or orbitals brings, so the crystal may be unstable against one.", "The values with spin–orbit coupling rest on a further run, with no atom moved. All the others leave it out. In our tests on six compounds, our DFT code and VASP differed by 0.01 eV per atom on average in the coupling's effect on the formation energy.", "The hull is built from a list of measured and predicted phases of these elements, in the same method. Most of those were relaxed by a learned potential and then loosely by DFT, which in a few left the potential's cell as it was.", "In our tests the cohesive energies of 22 transition metals missed by 0.4 eV per atom on average, and a compound carries its elements' errors in proportion.", "A label such as K1 counts that element's sites, in the structure's order.", "The formation energy is relative to bcc K, fcc Au, grey As and solid I₂.", "In our tests on compounds of Rh, Ir, Pd, Pt or Au with oxygen or a halogen, the gap in r²SCAN+rVV10 was typically 30 to 50% narrower than HSE06's, which may itself be too wide.", "With spin–orbit coupling a gap in r²SCAN+rVV10 is usually too narrow, so it needn't be nearer the real one than the gap without."], "caution": "Some of these results are doubtful; see the notes after them.", "structure": {"cell": {"a": 8.267, "c": 19.526}, "sites": [["K", "3a", 0, 0, 0], ["K", "3a", 0, 0, 0.4774], ["Au", "3a", 0, 0, 0.182], ["As", "3a", 0, 0, 0.7494], ["I", "9b", 0.0271, 0.6055, 0.5178], ["I", "9b", 0.0982, 0.3524, 0.343]], "relaxed_in": "r²SCAN+rVV10", "before_relaxation": {"source": "a calculated one from the Alexandria database", "space_group": "R3", "cell": {"a": 8.364, "c": 21.229}, "sites": [["K", "3a", 0, 0, 0], ["K", "3a", 0, 0, 0.4844], ["Au", "3a", 0, 0, 0.1908], ["As", "3a", 0, 0, 0.7665], ["I", "9b", 0.0265, 0.6058, 0.5295], ["I", "9b", 0.1013, 0.356, 0.3642]]}}, "values": {"formation_energy_eV_per_atom": -0.714, "energy_above_hull_meV_per_atom": 55, "cohesive_energy_eV_per_atom": 2.46, "band_gap_eV": 1.83, "gap_is_direct": false, "least_direct_gap_eV": 1.84, "density_g_per_cm3": 4.79, "volume_Å3_per_atom": 38.52, "magnetic_order": "none", "formation_energy_with_spin_orbit_eV_per_atom": -0.697, "band_gap_with_spin_orbit_eV": 1.71, "least_direct_gap_with_spin_orbit_eV": 1.72, "dimensions_of_bonding": 3, "is_polar": true, "nearest_neighbours_Å": {"Au–I": 2.69, "As–I": 2.74, "K–I": 3.47}, "neighbours": {"K1": "6 I (3 at 3.50 and 3 at 3.72 Å) and 1 Au at 3.55 Å", "K2": "6 I (3 at 3.47 and 3 at 3.70 Å)", "Au": "3 I at 2.69 Å [AuI₃ trigonal plane]", "As": "6 I (3 at 2.74 and 3 at 3.05 Å)", "I1": "1 Au at 2.69 Å, 1 As at 3.05 Å (Au–I–As 127°) and 2 K at 3.47 and 3.72 Å", "I2": "1 As at 2.74 Å and 2 K at 3.50 and 3.70 Å"}, "lowest_mixture_of_other_formulas": [{"formula": "AsI3", "space_group": "R-3", "share_of_atoms": 0.4, "formation_energy_eV_per_atom": -0.198, "structure_is_from": "the Materials Project"}, {"formula": "KI", "space_group": "Fm-3m", "share_of_atoms": 0.3, "formation_energy_eV_per_atom": -1.693, "structure_is_from": "the Materials Project"}, {"formula": "KAuI3", "space_group": "P2_1/c", "share_of_atoms": 0.25, "formation_energy_eV_per_atom": -0.728, "structure_is_from": "the Materials Project"}, {"formula": "Au", "share_of_atoms": 0.05}], "energy_above_that_mixture_meV_per_atom": 55}, "notes_on_the_results": {"notes": ["The crystal's relaxation moved far from the starting structure.", "Through its 3 I, Au shares corners with 3 As. Through its 6 I, As shares corners with 3 Au. That count leaves out K.", "Another structure of this formula, one from the Materials Project in space group Fm-3m, lies 31 meV per atom above the crystal.", "No moments survive from a start with parallel spins.", "The band gap is indirect, from a point near k = (0, 0, 0.2) to the zone-boundary point k = (0, 0, 1.5). The least direct gap lies at the zone-boundary point k = (0, 0, 1.5). Here k is in the reciprocal axes of the conventional cell."], "on_the_method": {"known_error": "On compounds with a large volume per atom in our tests, it missed measured formation enthalpies by 0.06 eV per atom and volumes by 1.7% on average. Its competing phases and elements may have used any of our builds. Put on one zero, their energies agreed within 0.13 meV per atom in nine of ten, but about one magnetic run in fifty ended in another state."}}, "run_times": {"relaxation_and_ground_state": ["The learned potential PET-MAD, first guess at the structure, which DFT may not use (10 atoms): 11 s on 4 vCPUs (Intel Xeon).", "Our DFT code, r²SCAN+rVV10 single point, 2 runs (10 atoms): 12 s (16 k-points) and 22 s (3×3×3 k-mesh, spin-polarised) on 4 vCPUs (Intel Xeon).", "Our DFT code, r²SCAN+rVV10 relaxation (10 atoms, 3×3×3 k-mesh, 9 steps): 39 s on 4 vCPUs (Intel Xeon).", "Our DFT code, r²SCAN+rVV10 relaxation (10 atoms, 5×5×5 k-mesh, 2 steps): 20 s on 16 vCPUs (Intel Xeon).", "Our DFT code, r²SCAN+rVV10 single point with band energies (10 atoms, 3×3×3 k-mesh, bands at 43 k-points): 5 s on 16 vCPUs (AMD EPYC).", "Our DFT code, r²SCAN+rVV10 single point with band energies, 2 runs (10 atoms, 3×3×3 k-mesh): 20 s (bands at 7 k-points) and 27 s (bands at 14 k-points) on 4 vCPUs (Intel Xeon).", "Our DFT code, r²SCAN+rVV10+SOC single point with band energies, 2 runs (10 atoms, 16 k-points): 11 s (bands at 10 k-points) and 18 s (with a search for the band edges over many further k-points) on 16 vCPUs (Intel Xeon).", "Together these used 23 vCPU-minutes."]}}